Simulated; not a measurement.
{"formula": "CaB2O4", "space_group": "Pccn", "property": "refractive index and optical absorption", "method": {"name": "r²SCAN by independent particles, moved to HSE06's gap, without excitons, local fields, phonons or spin–orbit coupling", "program": "dft", "known_error": "In our tests on 54 crystals with direct gaps over 1.2 eV, it missed the refractive index measured below the gap by 3% on average, while Abbe numbers were about a quarter too high, and absorption near the edge was often only half the measured."}, "notes": ["The onsets share the error of HSE06's gap. In our tests on 19 crystals other than halides to which it gave over 6 eV, HSE06 missed the measured gap, mostly an edge of absorption, by 0.65 eV on average, and was usually too narrow.", "The remaining notes are on the crystal's structure and ground state.", "The gap in r²SCAN is typically 20 to 30% too narrow, by our tests."], "structure": {"cell": {"a": 8.362, "b": 13.824, "c": 5.008}, "sites": [["Ca", "8e", 0.1159, 0.1435, 0.1217], ["B", "8e", 0.0363, 0.6375, 0.8739], ["B", "8e", 0.2455, 0.5502, 0.1282], ["O", "8e", 0.1005, 0.6093, 0.1127], ["O", "8e", 0.1054, 0.1861, 0.6298], ["O", "8e", 0.1111, 0.6134, 0.6404], ["O", "8e", 0.2416, 0.0091, 0.878]], "relaxed_in": "r²SCAN", "starting_structure": "a measured one from the Crystallography Open Database"}, "values": {"refractive_index_at_long_wavelengths": 1.64, "electronic_permittivity": 2.69, "refractive_index_at_589_nm": 1.65, "refractive_index_at_589_nm_by_polarisation": {"along a": 1.66, "along b": 1.62, "along c": 1.67}, "birefringence_at_long_wavelengths": 0.056, "birefringence_at_589_nm": 0.058, "abbe_number": 80, "onset_of_direct_absorption_at_1_per_μm_eV": 8.2, "onset_above_band_gap_eV": 0.29, "onset_of_direct_absorption_at_10_per_μm_eV": 8.94, "direct_absorption_at_589_nm_per_μm": 0, "efficiency_of_an_ideal_solar_cell_0.5_μm_thick_by_direct_absorption_percent": 0.0}, "ground_state": {"method": "r²SCAN", "program": "dft", "energy_above_hull_meV_per_atom": 0, "magnetic_order": "none"}, "notes_on_the_results": {"notes": ["Every transition is moved up by 1.18 eV, which makes the least direct gap 7.92 eV, as in HSE06. That is also its band gap, to within 0.02 eV.", "The transition across r²SCAN's least direct gap, at Γ, is weak: its Kane energy 2|p|²/m is 0.15 eV, as a mean over polarisations (0.00 along a, 0.00 along b and 0.46 along c). That is summed over the 3 transitions within about 0.03 eV of the lowest. The first transition at that point whose mean Kane energy is 1 eV or more lies 0.59 eV higher.", "Some polarisation reaches 1 per μm at 8.12 eV, and at 8.53 eV all of them do, a spread of 0.42 eV. By axis, it is first reached at 8.12 eV along a, 8.53 eV along b and 8.24 eV along c.", "Up to 15 eV, the mean ε₂, smoothed, has a peak of 3.9 at 10.6 eV."]}, "run_times": {"this_property": ["HSE06 single point with band energies (56 atoms, 18 k-points, bands at 1 k-point): 3.0 min on 32 vCPUs (AMD EPYC).", "r²SCAN single point with independent-particle optics, 2 runs (56 atoms, 30 k-points): 26 s (1 k-point for the optics, 147 empty bands) and 14 min (196 empty bands) on 16 vCPUs (Intel Xeon).", "Together these used 5.4 vCPU-hours."]}}